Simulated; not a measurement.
{"formula": "Na4Li5(BO3)3", "space_group": "C2/c", "property": "large polarons", "method": {"name": "r²SCAN, by Fröhlich's model and Feynman's solution of it, from the band masses, the Born charges and the vibrations at Γ", "program": "dft", "known_error": "In our tests on six simple semiconductors and halides, the electrons' coupling lay within 20% of the value that follows from measurements in five (listed by Devreese, arXiv:cond-mat/0004497) and was half of it in CuCl (whose measured phonon we took from memory), and holes, edges of d or f bands and compounds of Pb, Bi or Po weren't tested."}, "notes": ["Masses are in electron masses, at the polar phonons' energy from each band edge, and α is the Fröhlich coupling. The model leaves out short-range forces, which can trap a carrier whatever its α.", "Here k is in the reciprocal vectors of the cell that is given.", "The remaining notes are on the crystal's structure and ground state.", "The gap in r²SCAN is typically 20 to 30% too narrow, by our tests."], "values": {"electron_frohlich_coupling": 3.78, "electron_polaron_binding_meV": 219, "electron_polaron_mass_m_e": 1.5, "hole_frohlich_coupling": null, "hole_polaron_binding_meV": null, "hole_polaron_mass_m_e": null, "mean_longitudinal_polar_phonon_meV": 55}, "structure": {"cell": {"a": 12.369, "b": 7.299, "c": 9.73, "beta": 107.62}, "sites": [["Na", "8f", 0.1213, 0.2422, 0.0152], ["Na", "8f", 0.2215, 0.4448, 0.2849], ["Li", "4e", 0, 0.2782, 0.25], ["Li", "8f", 0.0455, 0.0312, 0.6397], ["Li", "8f", 0.0928, 0.3898, 0.5116], ["B", "4e", 0, 0.6049, 0.25], ["B", "8f", 0.1676, 0.0845, 0.4039], ["O", "4e", 0, 0.7929, 0.25], ["O", "8f", 0.0275, 0.4943, 0.6448], ["O", "8f", 0.0879, 0.1205, 0.4763], ["O", "8f", 0.1456, 0.1463, 0.2631], ["O", "8f", 0.2365, 0.4855, 0.0291]], "relaxed_in": "r²SCAN", "starting_structure": "a measured one from the Crystallography Open Database"}, "ground_state": {"method": "r²SCAN", "program": "dft", "energy_above_hull_meV_per_atom": 0, "magnetic_order": "none"}, "notes_on_the_results": {"notes": ["ε∞ is 2.43 and ε₀ is 8.14, and 1/ε∞ − 1/ε₀, as a mean over directions, is 0.287. The longitudinal polar modes that screen most lie between 18 and 168 meV. One mean stands for them only roughly.", "Electrons, at Γ: the conductivity mass is 0.61, and α uses ⟨√m⟩² = 0.60. Summed over the polar modes, α is 3.78, and with a mean phonon of 55 meV the length √(ħ/2mω) is 10.7 Å. The polaron is bound by 219 meV, and its mass is 1.5.", "Holes, at the zone-boundary point k = (0.5, 0.5, 0): the conductivity mass is 12, and α uses ⟨√m⟩² = 12. Summed over the polar modes, α is 17.13, and with a mean phonon of 55 meV the length √(ħ/2mω) is 2.4 Å. The polaron is bound by 1870 meV, and its mass is 32000. With the band's anisotropy, the coupling adds to the polaron's mass, to first order, as α = 23.40 would in a round band. By direction and band, the masses run from about 4.0 to 250 or more, so one mass stands for them only roughly. The polaron's binding and mass are unsure, since so strongly coupled a carrier may well trap itself and hop, which a large polaron's model doesn't describe. Many carriers would lie further from the edge than the band was followed, so the conductivity mass and the polaron's mass are rough. None of these numbers for the holes counts as a value, since in some directions their band turns back short of the energy at which its mass is fitted, so that the fitted masses jump from one direction to the next.", "Each band within 0.12 eV of an edge is calculated out to 0.4 Å⁻¹ from it, and interpolated smoothly between the calculated directions. The conductivity mass is from the carriers' mean squared speed in those bands, by Boltzmann's weights. Their kT is set to two fifths of the phonons' energy, so that a parabolic band's current would be carried at that energy.", "For the coupling and the range of masses, a band is taken as a parabola in each direction, which understates α and the polaron's mass where it flattens further out. Where it doesn't reach the phonons' energy, the parabola is fitted where it comes nearest to that, and is rough. In the coupling, a split-off band counts by its Boltzmann factor at 300 K, or is left out if it's over 0.04 eV away and flat in some direction. A polaron's mass is the conductivity mass times the factor that Feynman's whole solution gives for the ellipsoid that best fits its band."]}, "run_times": {"this_property": ["r²SCAN DFPT Γ-point phonons, permittivity and Born charges with their ground state (42 atoms, 24 k-points): 31 min on 16 vCPUs (AMD EPYC).", "r²SCAN single point with band energies, 4 runs (42 atoms, 24 k-points): from 12 s (bands at 15 k-points) to 58 s (bands at 189 k-points) on 16 vCPUs, summing to 2.0 min.", "Together these used 8.8 vCPU-hours."]}}